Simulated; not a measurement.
{"formula": "PdCu4Zn", "space_group": "C2/m", "property": "optical response and colour of a metal", "method": {"name": "r²SCAN", "program": "dft", "known_error": "In our tests on 21 metals, its reflectance near 633 nm missed the measured one by 4 percentage points in the median, but by 19 to 28 in copper, TiN and AuAl₂, and in an earlier test by 38 in VN."}, "notes": ["The spectrum is that of independent particles, without local fields or spin–orbit coupling. The free electrons' damping isn't calculated, but taken as 0.1 eV. The transitions between bands are smeared by 0.1 eV, and their lifetimes, which would smooth peaks and dips, are left out.", "A reflectance is a flat surface's at normal incidence, and the colour is that of its mirror reflection in daylight. They and ε are means over polarisations. The film is free-standing and has that mean ε, and the sunlight is AM1.5G. The sphere is far smaller than the wavelength, and a value for a range is a mean over photon energy.", "r²SCAN puts the filled d bands of Cu too high, so any transitions from them begin too low, in a true metal by some tenths of an eV.", "The lowest plasmon is taken as the first energy at which ε₁ rises through zero with an ε₂ under 2, or under 5 if that zero is sharp."], "values": {"unscreened_plasma_energy_of_free_electrons_eV": 7.08, "least_unscreened_plasma_energy_over_polarisations_eV": 6.1, "polarisation_of_plasmon_and_onset": "in the direction in which the crystal conducts best", "lowest_plasmon_eV": null, "interband_onset_eV": null, "reflectance_percent": {"450 nm": 57, "550 nm": 63, "633 nm": 70, "650 nm": 72}, "permittivity_at_633_nm": {"ε1": -11, "ε2": 11}, "interband_ε2": {"0.5 eV": 60, "0.75 eV": 37, "1 eV": 27, "1.25 eV": 22, "1.5 eV": 11, "2 eV": 10, "3 eV": 7.9, "5 eV": 6.8}, "plasmonic_quality_−ε1/ε2_at_633_nm": 1.0, "colour_CIELAB": {"L*": 84, "a*": 2, "b*": 6, "C*": 6}, "sunlight_absorbed_by_an_opaque_piece_percent": 25, "daylight_through_a_10_nm_film_percent": 34, "width_of_hyperbolic_range_eV": 0.0, "absorption_of_a_small_sphere_in_water_um2_per_um3": {"400 to 700 nm": 24, "700 to 1350 nm": 2.7}, "mean_interband_ε2_from_800_to_2500_nm": 29}, "structure": {"cell": {"a": 8.203, "b": 3.704, "c": 5.155, "beta": 108.72}, "sites": [["Pd", "2a", 0, 0, 0], ["Cu", "4i", 0.3278, 0, 0.6617], ["Cu", "4i", 0.3333, 0, 0.1703], ["Zn", "2c", 0, 0, 0.5]], "relaxed_in": "r²SCAN", "starting_structure": "a calculated one from the Alexandria database"}, "ground_state": {"method": "r²SCAN", "program": "dft", "energy_above_hull_meV_per_atom": 58, "magnetic_order": "none"}, "notes_on_the_results": {"notes": ["The free electrons' plasma energy is 7.08 eV (8.2 at 8° from a, 6.8 along b and 6.1 nearly perpendicular to the ab plane). The plasmon is given for light polarised in the direction in which the crystal conducts best. That polarisation's ε₁ first rises through zero at 9.65 eV, but with an ε₂ of 2.2 that is too damped to count as a plasmon. With such a loss a zero counts only if its width is under a fifth of its energy, and this one's width is more than that energy. That polarisation has no plasmon up to 24 eV.", "For light polarised in the direction in which the crystal conducts best, the ε₂ of the transitions between bands is already over 1 at 0.3 eV, the lowest energy that is looked at, so no onset is given.", "The absorption of a small sphere of it in water has no strong, clear peak between 0.5 and 5 eV, but rises to 71 μm² per μm³ by 5 eV. The sphere's plasmon needs ε₁ near −3.5 and a small ε₂."]}, "run_times": {"this_property": ["r²SCAN single point with independent-particle optics (6 atoms, 972 k-points, 84 bands, k·p interpolation between the k-points): 2.0 min on 4 vCPUs (AMD EPYC)."]}}